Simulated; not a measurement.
{"formula": "Rb3AgCu2Br8", "space_group": "P-3m1", "property": "relaxed structure and formation energy", "method": {"name": "r²SCAN+rVV10", "program": "dft"}, "notes": ["A learned potential took the relaxation's first steps, and DFT finished it. No distortion of lower symmetry was looked for, except any that an order of spins or orbitals brings, so the crystal may be unstable against one.", "The hull is built from a list of measured and predicted phases of these elements, in the same method. Most of those were relaxed by a learned potential and then loosely by DFT, which in a few left the potential's cell as it was.", "In our tests the cohesive energies of 22 transition metals missed by 0.4 eV per atom on average, and a compound carries its elements' errors in proportion.", "The states at the Fermi level are averaged over about 0.1 eV.", "A label such as Rb1 counts that element's sites, in the structure's order.", "The formation energy is relative to bcc Rb, fcc Ag, fcc Cu and solid Br₂.", "Our list of phases has no other structure of this formula, so none was compared.", "r²SCAN binds monovalent Cu in halides too weakly against divalent Cu and the metal, by 0.3 to 0.5 eV for each Cu atom in our tests against measurement. So it makes the real CuCl, CuBr and CuI unstable, and halides with less Cu too stable.", "Without a U, r²SCAN+rVV10 can turn an insulating oxide or halide with moments into a metal.", "r²SCAN+rVV10 can give a metal moments that are too large, or that the real one lacks, and can choose the wrong order."], "values": {"formation_energy_eV_per_atom": -1.071, "energy_above_hull_meV_per_atom": 43, "cohesive_energy_eV_per_atom": 2.91, "band_gap_eV": 0.0, "states_at_fermi_level_per_eV_per_atom": 0.36, "unenhanced_sommerfeld_coefficient_mJ_per_K2_per_mol_of_atoms": 0.85, "density_g_per_cm3": 4.26, "volume_Å3_per_atom": 31.51, "magnetic_order": "antiferromagnetic", "kind_of_order_is_decided_in_this_method": true, "net_moment_μB_per_formula_unit": 0.0, "dimensions_of_bonding": 3, "is_polar": false, "nearest_neighbours_Å": {"Cu–Br": 2.29, "Ag–Br": 2.73, "Rb–Br": 3.27}, "neighbours": {"Rb1": "12 Br (6 at 3.69 and 6 at 4.23 Å) [RbBr₁₂ icosahedron]", "Rb2": "10 Br (1 at 3.27, 3 at 3.54 and 6 at 3.71 Å)", "Ag": "6 Br at 2.73 Å [AgBr₆ octahedron, angles 83 to 97°]", "Cu": "4 Br (1 at 2.29 and 3 at 2.41 Å) [CuBr₄ tetrahedron, angles 99 to 119°]", "Br1": "1 Cu at 2.29 Å and 4 Rb (1 at 3.27 and 3 at 4.23 Å)", "Br2": "1 Cu at 2.41 Å, 1 Ag at 2.73 Å (Cu–Br–Ag 169°) and 4 Rb (1 at 3.54, 1 at 3.69 and 2 at 3.71 Å)"}, "lowest_mixture_of_other_formulas": [{"formula": "RbCuBr3", "space_group": "I4/mcm", "share_of_atoms": 0.714, "formation_energy_eV_per_atom": -1.071, "structure_is_from": "OQMD"}, {"formula": "Rb2AgBr3", "space_group": "Pnma", "share_of_atoms": 0.214, "formation_energy_eV_per_atom": -1.481, "structure_is_from": "the Materials Project"}, {"formula": "AgBr", "space_group": "Fm-3m", "share_of_atoms": 0.071, "formation_energy_eV_per_atom": -0.436, "structure_is_from": "the Materials Project"}], "energy_above_that_mixture_meV_per_atom": 43}, "structure": {"cell": {"a": 7.298, "c": 9.563}, "sites": [["Rb", "1a", 0, 0, 0], ["Rb", "2d", "1/3", "2/3", 0.3857], ["Ag", "1b", 0, 0, 0.5], ["Cu", "2d", "1/3", "2/3", 0.8044], ["Br", "2d", "1/3", "2/3", 0.044], ["Br", "6i", 0.1663, 0.8337, 0.6828]], "relaxed_in": "r²SCAN+rVV10", "before_relaxation": {"source": "a calculated one from the Alexandria database", "space_group": "P-3m1", "cell": {"a": 7.55, "c": 9.757}, "sites": [["Rb", "1a", 0, 0, 0], ["Rb", "2d", "1/3", "2/3", 0.3757], ["Ag", "1b", 0, 0, 0.5], ["Cu", "2d", "1/3", "2/3", 0.7921], ["Br", "2d", "1/3", "2/3", 0.0293], ["Br", "6i", 0.1668, 0.8332, 0.6762]]}}, "notes_on_the_results": {"notes": ["Through its 6 Br, Ag shares corners with 6 Cu. Through its 4 Br, Cu shares corners with 3 Ag. That count leaves out Rb.", "Its Fermi level lies about 0.2 eV below a gap of about 2.7 eV, with 2 holes between them for every 14 atoms."], "on_the_method": {"known_error": "On compounds with a large volume per atom in our tests, it missed measured formation enthalpies by 0.06 eV per atom and volumes by 1.7% on average. Its competing phases and elements may have used any of our builds. Put on one zero, their energies agreed within 0.13 meV per atom in nine of ten, but about one magnetic run in fifty ended in another state."}}, "run_times": {"relaxation_and_ground_state": ["The learned potential PET-MAD, first guess at the structure, which DFT may not use (14 atoms): 15 s on 4 vCPUs (AMD EPYC).", "r²SCAN+rVV10 single point, 7 runs (14 atoms): from 14 s (48 k-points, light settings) to 46 s (48 k-points, spin-polarised, light settings) on 4 vCPUs (Intel Xeon), summing to 3.9 min.", "r²SCAN+rVV10 single point, 10 runs: from 14 s (14 atoms, 36 k-points, spin-polarised, light settings) to 45 s (14 atoms, 288 k-points, spin-polarised) on 16 vCPUs (Intel Xeon), summing to 4.2 min.", "r²SCAN+rVV10 relaxation, 2 runs (14 atoms, 100 k-points): 17 s (5 steps) and 39 s (spin-polarised, 4 steps) on 16 vCPUs (Intel Xeon).", "r²SCAN+rVV10 single point with band energies (14 atoms, 288 k-points, bands at 74 k-points, spin-polarised): 80 s on 16 vCPUs (Intel Xeon).", "Together these used 2.0 vCPU-hours."]}}